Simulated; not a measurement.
{"formula": "Fe5Si3", "space_group": "I4/mcm", "property": "Bader charges", "method": {"name": "r²SCAN, with Bader's analysis of the density", "program": "our DFT code", "known_error": "In our tests on over 100 crystals, our DFT code's and VASP's mean charges of an element differed by 0.01 e in the median, and by about 0.3 e at most, in perchlorates, where our DFT code's match a calculation with all the electrons."}, "notes": ["Sites are numbered by element in the order of the structure's list, and are given only where an element's atoms differ by 0.05 e or more.", "A Bader charge is not an oxidation state: in a salt it's usually smaller, and in an alloy it also counts how the atoms share the space.", "Our own script averages the atoms' charges, and gives any maximum of the density on a bond between two like atoms of a non-metal or metalloid to those atoms.", "Electrons between the atoms, as in an electride, count as an atom's unless the density has a maximum there.", "The remaining notes are on the crystal's structure and ground state.", "r²SCAN puts the magnetic metals Cr, Fe and Co too low in energy beside many of their compounds, so one that has been made can seem unstable, most of all where that element is among its competing phases.", "r²SCAN can give a metal moments that are too large, or that the real one lacks, and can choose the wrong order."], "values": {"mean_charges_e": {"Fe": 0.08, "Si": -0.13}, "charges_of_unlike_sites_e": {"Si1": -0.16, "Si2": -0.12}, "mean_basin_volumes_Å3": {"Fe": 10.8, "Si": 12.2}}, "structure": {"cell": {"a": 8.871, "c": 4.603}, "sites": [["Fe", "4b", 0, 0.5, 0.25], ["Fe", "16k", 0.0753, 0.2216, 0], ["Si", "4a", 0, 0, 0.25], ["Si", "8h", 0.1651, 0.6651, 0]], "relaxed_in": "r²SCAN", "starting_structure": "a calculated one from the Alexandria database"}, "ground_state": {"method": "r²SCAN", "program": "our DFT code", "energy_above_hull_meV_per_atom": 9, "magnetic_order": "antiferromagnetic"}, "run_times": {"this_property": ["Our DFT code, r²SCAN single point with Bader charges (32 atoms, 324 k-points, spin-polarised): 1.9 min on 16 vCPUs (Intel Xeon)."]}}